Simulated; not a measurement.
{"formula": "Fr3NdSb2O6", "space_group": "P-3m1", "property": "refractive index and optical absorption", "method": {"name": "r²SCAN by independent particles, moved to HSE06's gap, without excitons, local fields, phonons or spin–orbit coupling", "program": "our DFT code", "known_error": "We have no test with 4f electrons held in the core, and in our tests on 54 other crystals with direct gaps over 1.2 eV, it missed the refractive index measured below the gap by 3% on average."}, "notes": ["If p, d or f levels of Sb form a band edge, spin–orbit coupling mixes them, which can shrink the spread between polarisations. The 4f electrons of Nd are held in the core, so every transition from or to them is missing, and the real crystal can absorb light below these onsets.", "The onsets share the error of HSE06's gap. In our tests on six semiconductors with 4f electrons in the core, HSE06's gap was narrower than the measured one, mostly an edge of absorption, by 0.35 eV on average and by up to 0.6.", "The remaining notes are on the crystal's structure and ground state.", "Nearly all the compounds of Fr from which the hull is built are copies of like elements' compounds, so a missing competing phase is likelier than usual.", "Nd is calculated as trivalent, with its 4f electrons held in the core, so their moment and levels are left out. Its PAW file is pslibrary's, regenerated with an added f projector that was set by agreement with VASP.", "The gap in r²SCAN is usually too narrow, but the 4f levels that are left out, above all Pr's and Tb's, can really lie inside a wide gap, and make the real one narrower still.", "The ground state's values with spin–orbit coupling are our DFT code's without it, plus the changes that VASP finds in r²SCAN, since our DFT code can't add it with our PAW files that hold 4f electrons in the core."], "caution": "Some of these results are doubtful; see the notes after them.", "values": {"refractive_index_at_long_wavelengths": 1.91, "electronic_permittivity": 3.66, "refractive_index_at_589_nm": 1.97, "refractive_index_at_589_nm_by_polarisation": {"across c": 2.0, "along c": 1.91}, "birefringence_at_long_wavelengths": 0.069, "birefringence_at_589_nm": 0.082, "abbe_number": 22, "onset_of_direct_absorption_at_1_per_μm_eV": 3.95, "onset_above_band_gap_eV": 0.07, "onset_of_direct_absorption_at_10_per_μm_eV": 4.2, "direct_absorption_at_589_nm_per_μm": 0, "efficiency_of_an_ideal_solar_cell_0.5_μm_thick_by_direct_absorption_percent": 0.0}, "structure": {"cell": {"a": 6.42, "c": 8.107}, "sites": [["Fr", "1a", 0, 0, 0], ["Fr", "2d", "1/3", "2/3", 0.3209], ["Nd", "1b", 0, 0, 0.5], ["Sb", "2d", "1/3", "2/3", 0.7772], ["O", "6i", 0.1777, 0.8223, 0.6675]], "relaxed_in": "r²SCAN", "starting_structure": "a guess, made by putting other elements into another crystal's structure, with its cell estimated from like compounds, by learned potentials and a fit to DFT's volumes"}, "ground_state": {"method": "r²SCAN", "program": "our DFT code", "energy_above_hull_meV_per_atom": 0, "magnetic_order_without_4f_moments": "none"}, "notes_on_the_results": {"notes": ["Every transition is moved up by 0.65 eV, which makes the least direct gap 3.95 eV, as in HSE06. The band gap in HSE06 is 3.88 eV, and without phonons nothing is absorbed between the two.", "The transition across r²SCAN's least direct gap, at Γ, is allowed: its Kane energy 2|p|²/m is 2.17 eV, as a mean over polarisations (3.3 across c and 0.00 along c). That is summed over the 2 transitions within about 0.03 eV of the lowest.", "Some polarisation reaches 1 per μm at 3.95 eV, and at 4.14 eV all of them do, a spread of 0.19 eV. By axis, it is first reached at 3.95 eV across c and 4.14 eV along c.", "Up to 11 eV, the mean ε₂, smoothed by 0.1 eV, has 5 peaks, of which the lowest in energy and the most prominent are 2.5 at 4.4 eV, 2.6 at 5.1 eV, 3.8 at 7.3 eV and 3.0 at 10.3 eV.", "Spin–orbit coupling, which is left out, narrows the least direct gap by an estimated 0.07 eV, and may move the onsets by as much."]}, "run_times": {"this_property": ["Our DFT code, HSE06 single point with band energies (12 atoms, 18 k-points, bands at 4 k-points): 4.5 min on 16 vCPUs (Intel Xeon).", "Our DFT code, r²SCAN single point with independent-particle optics, 2 runs (12 atoms, 72 k-points): 33 s (1 k-point for the optics, 30 empty bands) and 15 min (59 empty bands, k·p interpolation between the k-points) on 4 vCPUs (Intel Xeon).", "Together these used 2.3 vCPU-hours."]}}